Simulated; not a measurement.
{"series": "Ti(N(CH3)2)2Cl2* + AlCl2* → Ti(N(CH3)2)2Cl* + AlCl3*, on the clean faces of conductors", "what_changes": "the face", "about": "These values are gathered from the members' own records, and the series may have further members that aren't given here. A pair of members is compared in the methods that have both. The methods disagree on it if two put it in opposite orders, each by more than any stated margin, and it's otherwise too close to tell if one is within that margin. Signs are counted likewise. A percentage is null where the mean size is within the margin. Agreement between methods doesn't show that they're right.", "quantities": [{"quantity": "the reaction's energy, in eV", "methods_and_checks": ["Plane-wave PAW DFT. rev-vdW-DF2 made the structures and vibrations, from starts that learned potentials proposed, and r²SCAN+rVV10, optB88-vdW and RPBE are single points on those structures. optB88-vdW is close kin to rev-vdW-DF2, so their agreement shows little, and RPBE has no dispersion, so it binds large fragments too weakly. A star marks what is adsorbed. Each fragment is alone in its cell on a clean face, where a film that grows is crowded and rough. Energies are electronic, with no zero-point energy unless they say so. Against 9 binding energies of H, O and small molecules on Ru, Rh and Ir, derived from measurements, the mean absolute error was 0.33 eV (29% of the mean size) in rev-vdW-DF2, 0.49 (43%) in r²SCAN+rVV10, 0.33 (29%) in optB88-vdW and 0.29 (25%) in RPBE. In rev-vdW-DF2, all of them were too strong. RPBE's error is mostly that of NH₃ and two alkanes, which it binds too weakly or not at all. In rev-vdW-DF2, 7 differences between them of over 0.2 eV (0.61 on average) were 25% off, and 100% had the right sign. So rev-vdW-DF2 missed our pass mark (0.2 eV and 25%, with differences under 50% off and 85% right in sign). Trends between faces are barely tested. No measured case had a halogen, a precursor or a large ligand, or was on Mo or a compound. In all 26 whole reactions that were checked against tabulated enthalpies (of metal halides, carbonyls and RuO₄), all four methods put the way from the gaseous precursor to the film too far uphill, by a mean 1.6 to 1.9 eV a molecule (47% to 57% of the mean size). Their spread doesn't show this error, and how it's shared among the steps is unknown."], "members": [{"member": "Al₃Ti(110)", "rev-vdW-DF2": -0.05, "r²SCAN+rVV10": -0.08, "optB88-vdW": -0.07, "RPBE": -0.29}, {"member": "γ-TiAl(110)", "rev-vdW-DF2": 0.1, "r²SCAN+rVV10": 0.08, "optB88-vdW": 0.08, "RPBE": -0.14}], "agreement": {"margin": 0.05, "all methods but RPBE": {"on_each_member's_sign": {"agree": 1, "disagree": 0, "too_close_to_tell": 1}, "on_each_pair's_order": {"agree": 1, "disagree": 0}}, "all methods": {"on_each_member's_sign": {"agree": 0, "disagree": 1, "too_close_to_tell": 1}, "on_each_pair's_order": {"agree": 1, "disagree": 0}}, "r²SCAN+rVV10 against rev-vdW-DF2": {"on_each_member's_sign": {"agree": 1, "disagree": 0, "too_close_to_tell": 1}, "on_each_pair's_order": {"agree": 1, "disagree": 0}, "mean_difference": -0.025, "mean_absolute_difference_as_percent_of_the_mean_size": 33.3, "mean_absolute_difference_in_changes_between_members_as_percent_of_their_mean_size": 6.7}, "optB88-vdW against rev-vdW-DF2": {"on_each_member's_sign": {"agree": 1, "disagree": 0, "too_close_to_tell": 1}, "on_each_pair's_order": {"agree": 1, "disagree": 0}, "mean_difference": -0.02, "mean_absolute_difference_as_percent_of_the_mean_size": 26.7, "mean_absolute_difference_in_changes_between_members_as_percent_of_their_mean_size": 0.0}, "RPBE against rev-vdW-DF2": {"on_each_member's_sign": {"agree": 0, "disagree": 1, "too_close_to_tell": 1}, "on_each_pair's_order": {"agree": 1, "disagree": 0}, "mean_difference": -0.24, "mean_absolute_difference_as_percent_of_the_mean_size": 320.0, "mean_absolute_difference_in_changes_between_members_as_percent_of_their_mean_size": 0.0}}}, {"quantity": "the barrier, as the rise from the reactants to the highest of them, the top and the products, in eV", "methods_and_checks": ["Plane-wave PAW DFT. rev-vdW-DF2 made the structures and vibrations, from starts that learned potentials proposed, and r²SCAN+rVV10, optB88-vdW and RPBE are single points on those structures. optB88-vdW is close kin to rev-vdW-DF2, so their agreement shows little, and RPBE has no dispersion, so it binds large fragments too weakly. A star marks what is adsorbed. Each fragment is alone in its cell on a clean face, where a film that grows is crowded and rough. Energies are electronic, with no zero-point energy unless they say so. Against 15 barriers of small molecules on Ru, Rh, Ir and NiAl, derived from measurements (three are those of functionals that match molecular beams, one of them RPBE), the mean absolute error was 0.41 eV (46% of the mean size) in rev-vdW-DF2, 0.50 (55%) in r²SCAN+rVV10, 0.35 (39%) in optB88-vdW and 0.16 (18%) in RPBE. On average rev-vdW-DF2 put the 7 from the gas 0.56 eV (77%) too low, the 5 splittings on the surface 0.29 eV (31%) too low and the 3 recombinations 0.28 eV (22%) too high. In rev-vdW-DF2, 29 differences between them of over 0.2 eV (0.87 on average) were 58% off, and 86% had the right sign. So rev-vdW-DF2 missed our pass mark (0.2 eV and 25%, with differences under 50% off and 85% right in sign). RPBE met it. Trends between faces are barely tested. No measured case had a halogen, a precursor or a large ligand, or was on Mo or a silicide. In all 26 whole reactions that were checked against tabulated enthalpies (of metal halides, carbonyls and RuO₄), all four methods put the way from the gaseous precursor to the film too far uphill, by a mean 1.6 to 1.9 eV a molecule (47% to 57% of the mean size). Their spread doesn't show this error, and how it's shared among the steps is unknown."], "members": [{"member": "Al₃Ti(110)", "rev-vdW-DF2": 0.46, "r²SCAN+rVV10": 0.41, "optB88-vdW": 0.44, "RPBE": 0.52}, {"member": "γ-TiAl(110)", "rev-vdW-DF2": 0.46, "r²SCAN+rVV10": 0.49, "optB88-vdW": 0.45, "RPBE": 0.56}], "agreement": {"margin": 0.05, "all methods but RPBE": {"on_each_member's_sign": {"agree": 2, "disagree": 0}, "on_each_pair's_order": {"agree": 0, "disagree": 0, "too_close_to_tell": 1}}, "all methods": {"on_each_member's_sign": {"agree": 2, "disagree": 0}, "on_each_pair's_order": {"agree": 0, "disagree": 0, "too_close_to_tell": 1}}, "r²SCAN+rVV10 against rev-vdW-DF2": {"on_each_member's_sign": {"agree": 2, "disagree": 0}, "on_each_pair's_order": {"agree": 0, "disagree": 0, "too_close_to_tell": 1}, "mean_difference": -0.01, "mean_absolute_difference_as_percent_of_the_mean_size": 8.7, "mean_absolute_difference_in_changes_between_members_as_percent_of_their_mean_size": null}, "optB88-vdW against rev-vdW-DF2": {"on_each_member's_sign": {"agree": 2, "disagree": 0}, "on_each_pair's_order": {"agree": 0, "disagree": 0, "too_close_to_tell": 1}, "mean_difference": -0.015, "mean_absolute_difference_as_percent_of_the_mean_size": 3.3, "mean_absolute_difference_in_changes_between_members_as_percent_of_their_mean_size": null}, "RPBE against rev-vdW-DF2": {"on_each_member's_sign": {"agree": 2, "disagree": 0}, "on_each_pair's_order": {"agree": 0, "disagree": 0, "too_close_to_tell": 1}, "mean_difference": 0.08, "mean_absolute_difference_as_percent_of_the_mean_size": 17.4, "mean_absolute_difference_in_changes_between_members_as_percent_of_their_mean_size": null}}}]}